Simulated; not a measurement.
{"formula": "Y6MgTe8", "space_group": "Fm-3m", "property": "orbital make-up of the electronic states", "method": {"name": "r²SCAN+rVV10, with Löwdin's projections of the states", "program": "our DFT code", "known_error": "In our tests on 61 crystals, our DFT code and VASP agreed within 0.05 eV on a centre and 1 point on a share nine times in ten, but another choice of orbitals often changes a share by 10 to 60% of itself, and typically moves a centre by 0.1 eV, or by 0.3 for an early metal's d and 0.7 for a metal's p."}, "notes": ["Our DFT code projects the states on free atoms' orbitals, made orthogonal by Löwdin's method, and our own script averages over energy, so counts and shares are approximate.", "A shell's centre is the mean energy of the middle 80% of its filled states, over all its element's atoms, and its marks are the means around their 10% and 90% points. Its count includes its share of the bonds, so a formally empty shell has one too.", "Energies are from the Fermi level, and states are counted down to −17 eV. A shell may have gaps between its marks, so its centre is a mean and needn't be a level. Weight in a distant band can pull a mark far out, and the centre too.", "Densities of states are of both spins, and are converged to about 5%, except beside narrow peaks and in dips. Those at the Fermi level are averaged over about 0.1 eV, so beside a steep edge they take in its tail.", "The rest of the states lies in shells that aren't named, such as most elements' outer s, or in no orbital, as between the atoms. Most metals' empty p shells aren't projected on, so their neighbours' counts and shares take in part of that weight.", "The d shell of Y is wide enough to take in part of the neighbours' states, so its weight in the filled states and at the Fermi level can be too high.", "These states are calculated without spin–orbit coupling, which would split Te 5p."], "values": {"filled_shells": {"Y 4d": {"electrons_per_atom": 2.1, "centre_eV": null, "lower_mark_eV": null, "upper_mark_eV": -0.4}, "Te 5s": {"electrons_per_atom": 1.7, "centre_eV": -12.51, "lower_mark_eV": -13.2, "upper_mark_eV": -11.9}, "Te 5p": {"electrons_per_atom": 4.7, "centre_eV": -4.16, "lower_mark_eV": -5.6, "upper_mark_eV": -2.7}}, "states_at_the_fermi_level_per_eV_per_atom": 0.28, "mean_states_per_eV_per_atom_in_ranges_from_the_fermi_level": {"−1.5 to 0 eV": 0.18, "−0.3 to 0 eV": 0.27, "0 to 0.3 eV": 0.34, "0 to 1.5 eV": 0.78}, "shares_at_the_fermi_level_percent": {"Y 4d": 81, "Te 5p": 10, "Te 5s": 1, "the rest": 9}, "states_at_the_fermi_level_per_eV_per_atom_of_its_element": {"Y 4d": 0.57, "Te 5s": 0.004, "Te 5p": 0.052}}, "structure": {"cell": {"a": 12.23}, "sites": [["Y", "24d", 0, 0.25, 0.25], ["Mg", "4a", 0, 0, 0], ["Te", "8c", 0.25, 0.25, 0.25], ["Te", "24e", 0.2465, 0, 0]], "relaxed_in": "r²SCAN+rVV10", "starting_structure": "a calculated one from the Alexandria database"}, "ground_state": {"method": "r²SCAN+rVV10", "program": "our DFT code", "energy_above_hull_meV_per_atom": 35, "magnetic_order": "none"}, "notes_on_the_results": {"notes": ["Part of Y 4d lies far down, among the s bands, which pull its lower mark down to −9.6 eV, and can pull its centre too, which comes out at −3.68 eV, so neither is given as a value.", "Within 1.5 eV of the Fermi level the density of states, per eV and atom and averaged over about 0.1 eV, is highest (1.27) at the upper end of that range. Unaveraged, it is under 0.002, as in a gap or a very light band, from about −2.07 to −1.37 eV."]}, "run_times": {"this_property": ["Our DFT code, r²SCAN+rVV10 single point with density of states (15 atoms, 5×5×5 k-mesh, 10×10×10 k-mesh for the density of states): 23 s on 16 vCPUs (Intel Xeon)."]}}